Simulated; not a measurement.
{"formula": "Cs4CaPb3F12", "space_group": "Im-3m", "property": "spin–orbit splittings at the band edges", "method": {"name": "r²SCAN with spin–orbit coupling", "program": "dft", "known_error": "In our tests on 11 semiconductors with no atom heavier than tellurium, r²SCAN's split-off energies were typically 5% under the measured ones (in Carrier and Wei, arXiv:cond-mat/0403409), while its gaps are usually too narrow, and its spin splittings have had only one test against measurement (Sakano et al., arXiv:1205.3005)."}, "notes": ["The bands, and so the gap, were made self-consistent with spin–orbit coupling, with no atom moved.", "The crystal has an inversion, which with time reversal keeps every level twofold, so no band's spins are split.", "The remaining notes are on the crystal's structure and ground state.", "Without spin–orbit coupling, the gap in r²SCAN of a halide of Tl or Pb is typically about 10% too narrow.", "With spin–orbit coupling a gap in r²SCAN is usually too narrow, so it needn't be nearer the real one than the gap without."], "values": {"r²SCAN_gap_without_the_coupling_eV": 3.89, "r²SCAN_gap_with_the_coupling_eV": 2.92, "valence_top_at": "H", "conduction_bottom_at": "H", "valence_spin_splitting_meV": 0, "valence_spin_splitting_coefficient_α_eV_Å": 0, "conduction_spin_splitting_meV": 0, "conduction_spin_splitting_coefficient_α_eV_Å": 0}, "structure": {"cell": {"a": 9.514}, "sites": [["Cs", "8c", 0.25, 0.25, 0.25], ["Ca", "2a", 0, 0, 0], ["Pb", "6b", 0, 0.5, 0.5], ["F", "12d", 0.25, 0, 0.5], ["F", "12e", 0.2391, 0, 0]], "relaxed_in": "r²SCAN", "starting_structure": "a calculated one from the Alexandria database"}, "ground_state": {"method": "r²SCAN", "program": "dft", "energy_above_hull_meV_per_atom": 16, "magnetic_order": "none"}, "notes_on_the_results": {"notes": ["Without the coupling, the conduction edge at H is a threefold level. With it, the second pair of levels there lies 1.03 eV higher than the first, and the third 1.03 eV higher. The closest fit to one threefold level has a split-off energy of 1.03 eV. That doesn't count as a value, since without the coupling another level lies 791 meV higher, and the coupling here may be strong enough to mingle the two.", "Without the coupling, the valence edge isn't a threefold level that lies clear of the other bands, so it gets no split-off energy."]}, "run_times": {"this_property": ["r²SCAN+SOC single point with band energies (20 atoms, 3×3×3 k-mesh, with a search for the band edges over many further k-points): 25 s on 16 vCPUs (Intel Xeon)."]}}